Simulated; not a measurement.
{"formula": "RbNpVO6", "space_group": "C2", "property": "Mössbauer parameters", "of": {"nucleus": "237Np"}, "method": {"name": "r²SCAN", "program": "dft", "known_error": "In our tests its isomer shifts missed 6 measured ones by 6 mm/s on average, of a range of 92."}, "notes": ["The parameters are for atoms at rest. They are calculated with harder PAW data than usual. Velocities are for the γ ray of 59.54 keV. They are calculated without the U, on the structure and in the magnetic order that r²SCAN+U gave. The coupling is eQVzz, for the ground level's tabulated quadrupole moment Q of +3886 mb (Stone, IAEA, INDC(NDS)-0833, 2021).", "The isomer shift is against NpAl₂, from the density at the nucleus by a straight line that is fitted to the measured shifts of 6 sites. So few sites, of which only one is in a metal, make the known error itself unsure. The one of Np(VI) was missed by 16 mm/s when it was left out of the fit. We haven't compared this nucleus's calculated couplings with measured ones.", "Spin–orbit coupling is left out, which can move the gradients at and beside Np. In our tests it moved some heavy elements' by next to nothing, and Bi's in Bi₂Se₃ by over half.", "The gradients are those of the magnetic state, whose order, uneven filling of the orbitals or slight distortion can give a site a gradient or an asymmetry that the structure's symmetry forbids.", "The remaining notes are on the crystal's structure and ground state.", "The ground state's moments on neptunium are the spins alone, without the orbital moments that spin–orbit coupling brings. The real moments on neptunium, and their order, may be quite different, or they may vanish.", "With spin–orbit coupling a gap in r²SCAN+U is usually too narrow, so it needn't be nearer the real one than the gap without.", "r²SCAN+U can choose the wrong magnetic order, or give one to a crystal that really has none."], "caution": "The crystal's structure or ground state is in some doubt; see the notes after the results.", "structure": {"cell": {"a": 5.059, "b": 11.057, "c": 6.083, "beta": 96.33}, "sites": [["Rb", "2a", 0, 0, 0], ["Np", "2b", 0, 0.7026, 0.5], ["V", "2b", 0, 0.4214, 0.5], ["O", "4c", 0.1416, 0.5243, 0.3414], ["O", "4c", 0.2468, 0.7035, 0.7314], ["O", "4c", 0.2479, 0.8406, 0.3498]], "relaxed_in": "r²SCAN+U (U = 1 eV on Np and 1 eV on V)", "starting_structure": "a calculated one from the Alexandria database"}, "values": {"sites": {"Np": {"isomer_shift_mm_per_s": -47, "quadrupole_coupling_mm_per_s": null}}}, "ground_state": {"method": "r²SCAN+U", "program": "dft", "energy_above_hull_meV_per_atom": 0, "magnetic_order": "ferromagnetic", "kind_of_order_is_decided_in_this_method": false}, "notes_on_the_results": {"notes": ["At Np the calculation gives a quadrupole coupling eQVzz of +192.67 mm/s, from Vzz = +98.5 towards a neighbouring O and η = 0.41, with Vzz in 10²¹ V/m².", "No quadrupole coupling is given as a value, since the f shell may be partly filled, and this calculation can't be relied on for which of its orbitals are filled.", "No hyperfine field is given, since at Np it usually comes mostly from the 5f electrons' orbital moment, which needs spin–orbit coupling.", "The remaining notes are on the crystal's structure and ground state.", "The magnetic order is undecided, since the lowest states are too close to rank with confidence.", "The gap depends on the order: in r²SCAN+U and on the same k-points, another state, with opposed spins and no net moment, has a gap that is 0.09 eV wider.", "The electrons with a U may settle in several states, and this is the lowest that a search found in this cell."]}, "run_times": {"this_property": ["r²SCAN single point (9 atoms, 60 k-points, spin-polarised): 51 s on 4 vCPUs (Intel Xeon).", "r²SCAN single point (9 atoms, 240 k-points, spin-polarised): 16 s on 16 vCPUs (AMD EPYC).", "r²SCAN single point with electric field gradients (9 atoms, 240 k-points, spin-polarised, 800 eV cutoff): 88 s on 16 vCPUs (Intel Xeon).", "Together these used 31 vCPU-minutes."]}}